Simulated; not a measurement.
{"step": "Mo(CH2CHCH2)Cp(CO)2* + O* → Mo(CH2CHCH)Cp(CO)2* + OH*", "covered_by": "O*, 16 in the cell, or 9.1 a nm²", "abbreviations": {"Cp": "cyclopentadienyl, C5H5"}, "face": "Mo(110)", "about": "Part of a network of reactions for the thermal atomic layer deposition of Mo on itself. The slab was cut from the crystal at rev-vdW-DF2's lattice (a = 3.149 Å), and is 6.7 Å thick, with its lowest 50% of atoms held. In rev-vdW-DF2's tests of this slab with Cl, CO and an adatom, a finer k-mesh than the energies' moved an energy of adsorption by up to 0.03 eV (1.5%), a wider cell (where the site was the same) by 0.02 eV (0.8%), and more held layers by 0.02 eV (0.9%), where the percentages are of those energies' mean size. ", "method": "Plane-wave PAW DFT in our DFT code. rev-vdW-DF2 made the structures and vibrations, from starts that learned potentials proposed, and r²SCAN+rVV10, optB88-vdW and RPBE are single points on those structures. optB88-vdW is close kin to rev-vdW-DF2, so their agreement shows little. RPBE has no dispersion, so it binds large fragments too weakly, to the slab and to each other. A star marks what is adsorbed. Energies are electronic, with no zero-point energy unless they say so. PET-MAD ran with D3 dispersion. The slab is Mo100, with its lowest 50 atoms held, in a cell of 1.75 nm² by 25 Å, with a dipole correction. Its k-mesh is 2×2 shifted for structures and 3×3 for energies, which are extrapolated from a Gaussian smearing of 0.2 eV. Each energy had a search for lower electronic states. rev-vdW-DF2's also tested for a magnet, and the other methods have spin only where it found one. In a bond or a structure the slab's atoms are marked (s) and the layer's (l), and z is from the slab's highest atom under the layer alone. Atoms count as bonded within 1.22 times the sum of their covalent radii plus 0.1 Å, and hollows of different stacking aren't told apart. Wavenumbers are with the slab held still, so by the reduced mass the stretch of a bond to one of its atoms is too low, by up to about half where that atom is much the lighter. The layer is held still too, so the stretch of a heavy atom's bond to one of its light atoms can be several times too low. The layer's copies are spectators, and whatever the equation names is added to them. Every structure has that same count, which stay whole on the slab but are arranged anew, and its energy is taken against the layer alone, as its own search arranged it, which needn't be the lowest way. What is added can squeeze the spectators into the rest of a small cell, which can cost more than on a wide face at this coverage. Only a metal atom that is added, bare or in a complex, may bond to spectators, and not if one of its ligands is their like. Any other bond to one counts as another species, and so as another step. Whether such a layer would form, or last at a process's temperature, isn't tested here. Each reactant and product is at its lowest found, in a cell of its own with the whole layer. But Mo(CH2CHCH2)Cp(CO)2* was sought by landing the free molecule, so a lower form may lie behind a barrier. A path may pass through such a form, and the values still count from the given one.", "the_layer_alone_in_rev-vdW-DF2": {"copies_by_their_bonds": {"O to 3 Mo": 15, "O to 4 Mo": 1}}, "search": "The learned potential PET-MAD began 18 scans and 40 guesses with the bonds half made, tried tops in 64 further arrangements of the spectators, and refined the lowest. DFT tried 3 of its lowest paths, and a lower one may exist. Moves between sites, of the spectators too, are taken to be faster than the step.", "known_errors": ["Against 15 barriers of small molecules on Ru, Rh, Ir and NiAl, derived from measurements (three are those of functionals that match molecular beams, one of them RPBE), the mean absolute error was 0.41 eV (46% of the mean size) in rev-vdW-DF2, 0.50 (55%) in r²SCAN+rVV10, 0.35 (39%) in optB88-vdW and 0.16 (18%) in RPBE. On average rev-vdW-DF2 put the 7 from the gas 0.56 eV (77%) too low, the 5 splittings on the surface 0.29 eV (31%) too low and the 3 recombinations 0.28 eV (22%) too high. In rev-vdW-DF2, 29 differences between them of over 0.2 eV (0.87 on average) were 58% off, and 86% had the right sign. So rev-vdW-DF2 missed our pass mark (0.2 eV and 25%, with differences under 50% off and 85% right in sign). RPBE met it. Trends between faces are barely tested. No measured case had a halogen, a precursor or a large ligand, or was on Mo or a silicide.", "In all 26 whole reactions that were checked against tabulated enthalpies (of metal halides, carbonyls and RuO₄), all four methods put the way from the gaseous precursor to the film too far uphill, by a mean 1.6 to 1.9 eV a molecule (47% to 57% of the mean size). Their spread doesn't show this error, and how it's shared among the steps is unknown.", "That check is of clean faces. Among spectators only two values were checked, water's binding among O on Ru and CO's barrier to burning among O on Rh (with 0.44 of a layer, against the measured 0.5), and the mean absolute error was 0.18 eV (20% of the mean size) in rev-vdW-DF2, 0.33 (37%) in r²SCAN+rVV10, 0.18 (21%) in optB88-vdW and 0.27 (30%) in RPBE. These are too few for a pass.", "A lower arrangement may exist. A fragment that is no step's reactant has seldom had such a start.", "Of 161 random states and tops on covered faces, a search twice as long from another seed found one lower by over 0.1 eV for 29 (18%), by 1.12 eV at most, and only a higher one for 25. It found one for 1 of the 2 that had none.", "In 14 random cases with no spin in the narrower cells, VASP's r²SCAN+rVV10 gave the saddles' heights over their two ends within 0.008 eV of this program's on average (1.0% of their mean size), and 0.04 eV at worst."], "outcome": "The top is a saddle that was converged on DFT's forces, with a negative curvature along its mode. DFT relaxations from its two sides gave the structures before and after it. Those could stop at 0.05 eV/Å, so either may be a shelf and no true minimum.", "top_above_the_reactants_eV": {"covered": {"rev-vdW-DF2": 1.62, "r²SCAN+rVV10": 1.7, "optB88-vdW": 1.62, "RPBE": 1.85, "range": "0.23 eV, 14% of their mean size (0.08 eV without RPBE)"}, "clean": {"rev-vdW-DF2": 1.67, "r²SCAN+rVV10": 1.84, "optB88-vdW": 1.69, "RPBE": 1.78}}, "rise_of_the_top_from_the_clean_face_eV": {"rev-vdW-DF2": 2.23, "r²SCAN+rVV10": 2.14, "optB88-vdW": 2.33, "RPBE": 2.84, "range": "0.70 eV, 29% of their mean size (0.19 eV without RPBE)", "signs": "agree"}, "rates": {"about": "By transition-state theory, at kT/h over the highest in free energy of the top and the two sides, with no tunnelling, diffusion or count of equivalent paths. Where two fragments meet, a constant is per site, and is to be multiplied by both coverages. The adsorbate's atoms vibrate harmonically on a rigid slab, with imaginary modes and those under 50 cm⁻¹ raised to that, which understates the entropy of what is loosely bound. They leave out the layer's own vibrations and the entropy of its arrangements. The products apart have no energy here, so no rise to them is counted.", "°C": [200, 300, 400], "forward": {"rev-vdW-DF2_zero_point_change_to_the_top_eV": -0.11, "rev-vdW-DF2_prefactor_over_the_top_at_300_°C_per_s": "3.9e+12", "log10_rate_constant_per_s": {"rev-vdW-DF2": [-3.5, -0.7, 1.3], "r²SCAN+rVV10": [-4.4, -1.4, 0.7], "optB88-vdW": [-3.6, -0.7, 1.3], "RPBE": [-6.1, -2.8, -0.5], "range": [2.6, 2.1, 1.8], "range_without_RPBE": [0.9, 0.7, 0.6]}}}, "in_rev-vdW-DF2": {"apart": {"Mo(CH2CHCH2)Cp(CO)2*": "Mo to 4 Mo; C to 3 Mo (×3); C to 1 Mo; C to 2 Mo; O to 2 Mo (×2)", "O*": "O to 3 Mo"}, "along_the_path": {"before": {"eV_against_the_top_on_the_structures_mesh": -1.17, "parting_C7–H8_Å": 1.1, "forming_H8–O24_Å": 2.14, "bonded": "Mo to 4 Mo; C to 3 Mo (×3); C to 1 Mo; C to 2 Mo; O to 2 Mo (×2); O to 3 Mo"}, "top": {"eV_against_the_top_on_the_structures_mesh": 0.0, "parting_C7–H8_Å": 1.52, "forming_H8–O24_Å": 1.22, "bonded": "Mo to 4 Mo; C to 3 Mo (×3); C to 1 Mo; C to 2 Mo; H to 1 Mo; O to 2 Mo (×2); O to 3 Mo"}, "after": {"eV_against_the_top_on_the_structures_mesh": -1.09, "parting_C7–H8_Å": 3.42, "forming_H8–O24_Å": 0.98, "bonded": "Mo to 4 Mo; C to 3 Mo (×4); C to 1 Mo; O to 2 Mo (×2); O to 3 Mo"}}, "at_the_top": {"bonds_to_the_slab_Å": {"Mo1–Mo(s)": [2.7, 3.05, 3.23, 3.24], "C2–Mo(s)": [2.3, 2.53, 2.58], "C5–Mo(s)": [2.32], "C7–Mo(s)": [2.19, 2.32], "H8–Mo(s)": [2.0], "C20–Mo(s)": [2.15, 2.22, 2.43], "O21–Mo(s)": [2.16, 2.26], "C22–Mo(s)": [2.12, 2.27, 2.37], "O23–Mo(s)": [2.15, 2.36], "O24–Mo(s)": [2.06, 2.14, 2.17]}, "own_bonds_Å": {"Mo1–C5": 2.45, "C2–C5": 1.52, "C5–C7": 1.46, "Mo1–C10": 2.38, "Mo1–C12": 2.35, "C10–C12": 1.42, "Mo1–C14": 2.33, "C12–C14": 1.43, "Mo1–C16": 2.37, "C14–C16": 1.43, "Mo1–C18": 2.39, "C10–C18": 1.43, "C16–C18": 1.42, "Mo1–C20": 2.08, "C20–O21": 1.36, "Mo1–C22": 2.03, "C22–O23": 1.34, "H8–O24": 1.22}, "bader_charge_e": -3.05, "bader_charges_e": {"Mo1": 1.24, "C2": -0.4, "C5": -0.32, "C7": -0.6, "C10": -0.13, "C12": -0.09, "C14": -0.12, "C16": -0.1, "C18": -0.12, "C20": -0.21, "O21": -1.06, "C22": -0.19, "O23": -1.04, "O24": -1.05}, "work_function_eV": {"the_layer_alone": 5.62, "with_it": 4.7}, "wavenumbers_cm-1": "1534i 45 80 89 128 165 169 191 238 272 288 297 305 321 328 343 346 366 373 390 399 410 428 438 447 462 506 539 575 585 587 604 618 705 807 815 820 825 848 860 924 937 945 1002 1012 1038 1052 1059 1065 1077 1097 1106 1116 1153 1186 1222 1254 1351 1356 1358 1418 1426 1427 2873 2965 2997 3037 3127 3128 3141 3154 3157", "to_the_nearest_spectators_Å": ["O23–O(l) 2.64", "C7–O(l) 2.67", "C2–O(l) 2.68"], "structure_Å": "Mo1 0.00 0.00 2.17; C2 -1.31 -3.39 1.74; H3 -2.19 -3.97 2.10; H4 -0.46 -3.83 2.28; C5 -1.49 -1.94 2.19; H6 -1.37 -1.87 3.27; C7 -2.67 -1.27 1.64; H8 -3.66 -2.42 1.74; H9 -3.03 -0.40 2.21; C10 0.48 -0.64 4.41; H11 0.64 -1.68 4.68; C12 1.48 0.27 3.98; H13 2.54 0.04 3.85; C14 0.87 1.53 3.71; H15 1.36 2.42 3.34; C16 -0.53 1.40 4.01; H17 -1.27 2.19 3.90; C18 -0.76 0.07 4.44; H19 -1.73 -0.33 4.74; C20 -0.75 1.70 1.24; O21 -1.10 2.96 1.59; C22 1.83 -0.23 1.33; O23 3.14 -0.28 1.63; O24 -4.19 -3.39 1.23; Mo(s) -1.19 -1.66 -0.10; Mo(s) -2.08 0.80 -0.18; Mo(s) 1.47 -1.72 -0.15; Mo(s) 0.71 0.94 -0.25; Mo(s) -2.87 -4.26 -0.11; Mo(s) -0.19 -4.23 -0.08; Mo(s) -3.88 -1.73 -0.13; Mo(s) 0.07 3.53 -0.13; Mo(s) -2.54 3.54 -0.06; Mo(s) 3.30 0.85 -0.19; Mo(s) 4.28 -1.62 0.05; Mo(s) -5.65 -4.23 -0.09; O(l) 5.70 -0.67 1.11; O(l) -5.25 -0.86 1.07; O(l) 1.28 -3.31 1.08"}}, "notes": ["Some of the clean face's values are from a cell of another width.", "The two faces' tops are bound in unlike ways, so their difference includes a change of path."], "doubts": ["Some of these results are doubtful; see the notes after them."], "notes_on_the_results": {"doubts": ["On PET-MAD 19 of 112 starts of Mo(CH2CHCH2)Cp(CO)2* on the clean face broke up, so it may split as it lands. Its state is only the lowest that stayed whole."]}, "run_times": ["a search for a fragment's layers with the learned potential PET-MAD (137 atoms): 3,365 s on 16 vCPUs (AMD EPYC).", "anneals by molecular dynamics, and relaxations with a learned potential, and not DFT (116 atoms): 121 s on one shared H100.", "relaxations with a learned potential, and not DFT (116 atoms): 2 s on one shared H100.", "rev-vdW-DF2 relaxation of a slab in our DFT code, 5 runs (116 atoms): 97 to 507 s each on 16 vCPUs (AMD EPYC).", "rev-vdW-DF2 single point on a slab in our DFT code, with a search for lower electronic states, 3 runs (116 atoms): 46 to 705 s each on 16 vCPUs (AMD EPYC).", "a search for a fragment's poses with the learned potential PET-MAD (123 atoms): 1,533 s on 16 vCPUs (AMD EPYC).", "a search for a step's saddles with the learned potential PET-MAD, 2 runs (124 to 140 atoms): 1,633 to 4,541 s each on 16 vCPUs (AMD EPYC, Intel Xeon).", "a search for a fragment's poses among spectators with the learned potential PET-MAD (139 atoms): 1,862 s on 16 vCPUs (AMD EPYC).", "rev-vdW-DF2 search for a saddle and its ends in our DFT code, with the learned potential PET-MAD choosing the steps (140 atoms): 3,060 s on 16 vCPUs (AMD EPYC).", "r²SCAN+rVV10 single point on a slab in our DFT code, with a search for lower electronic states, 2 runs (116 to 140 atoms): 399 to 826 s each on 16 vCPUs (AMD EPYC, Intel Xeon).", "optB88-vdW single point on a slab in our DFT code, with a search for lower electronic states, 2 runs (116 to 140 atoms): 96 to 123 s each on 16 vCPUs (AMD EPYC).", "RPBE single point on a slab in our DFT code, with a search for lower electronic states, 2 runs (116 to 140 atoms): 96 to 206 s each on 16 vCPUs (AMD EPYC, Intel Xeon).", "a run of our DFT code that needed more memory (140 atoms): 498 s on 16 vCPUs (Intel Xeon).", "rev-vdW-DF2 single point on a slab in our DFT code, with a search for lower electronic states (140 atoms): 311 s on 32 vCPUs (AMD EPYC).", "rev-vdW-DF2 force constants of an adsorbate by finite differences in our DFT code, 4 runs (140 atoms): 1,612 to 2,454 s each on 16 vCPUs (AMD EPYC, Intel Xeon)."]}